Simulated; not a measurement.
{"compound": "Ti(C5H4tBu)2Cl2", "formula": "C18H26Cl2Ti", "g_per_mol": 361.2, "ligands_with_charges_guessed_from_their_bond_lengths": {"C5H4tBu": "CC(C)(C)c1cc[cH-]c1, bound by 5 C", "Cl": "[Cl-], bound by 1 Cl"}, "crystal": "The start is a measured structure (at 100 K, Guzei et al., 2009, doi:10.1021/cg8010772; COD 4509232). As it's used here, it's in P2_1 and is made of molecules, with 2 C18H26Cl2Ti in a primitive cell.", "method": "Plane-wave PAW DFT in VASP 6.6.1, at 520 eV, without spin–orbit coupling. rev-vdW-DF2 relaxed the crystal, with its cell and in its starting symmetry unless a mode at Γ proved clearly unstable, and the free molecule. r²SCAN-D4, r²SCAN+rVV10 and, in all but the dearest crystals, PBE0-D4 are single points on those structures. The compound is taken to stay this crystal and to evaporate whole: melting, other crystal forms, the loss of a ligand and decomposition weren't calculated, so a value doesn't show that it can be sublimed. Each molecule is in a cube that keeps it over 9 Å from its images, with a dipole correction. The crystal's k-mesh is 3×2×2 for its energies, in a primitive cell of 6.5×10.5×12.7 Å. PBE0's exact exchange is cut off at 7 Å in both phases. No larger or smaller molecule was tried in the vapour. Its vibrations weren't calculated, so it has no vapour pressure, and the crystal's stability is untested.", "known_errors": ["In a check against measurements, rev-vdW-DF2 met our marks for enthalpies and temperatures, but missed our mark for changes between like compounds. They're mostly halides, carbonyls, cyclopentadienyls and β-diketonates, with no amide or alkoxide. Some vibrations, single points and gases' shapes were redone after its first scores.", "On 69 measured crystals the enthalpy's mean error was 13% in rev-vdW-DF2, 13% in r²SCAN-D4, 19% in r²SCAN+rVV10 and 11% in PBE0-D4, with biases of +8%, +3%, +17% and +3%. Part of that is the measurements', as two of one compound differ by 13% on average, in the 39 that have several. In rev-vdW-DF2 the change between 92 like pairs was off by 14 kJ/mol (81% of its mean size), with the right sign in 40 of the 53 changes of 10 kJ/mol or more.", "On 29, the kelvins at which a measured pressure is reached were off by 8%, 12%, 8% and 12%, in that order of methods, and the pressures by a mean 1.0, 1.6, 1.0 and 1.7 powers of ten. For the 16 metal-organics, hypothetical packings included, log10 of the calculated pressure over the measured one averaged +1.2, +1.9, +0.1 and +2.4, and 9 M(acac)3's entropies of sublimation were 12 to 20% too high, which r²SCAN+rVV10's high enthalpies offset.", "Hypothetical packings were off by 24% in 25 enthalpies and 15% in 6 temperatures, in rev-vdW-DF2. The worst temperature, ZrBr4's, was off by -44%.", "A second DFT program, our DFT code, repeated 44 early crystals' static energies on the same structures. It differed by a mean 1.5% in r²SCAN+rVV10, but was always lower in rev-vdW-DF2: by 4 to 7% for compounds with carbon, and by up to 18% for halides.", "In small crystals, 680 eV (six tested) or finer grids (five) moved the static energies by 0.6% at most. Another 3 Å on the least vacuum and the mesh's least repeat (eleven) moved them by up to 0.3%, or 2% in SbI3. A larger cell for the vibrations moved six crystals' entropies by up to 1.6%, and their lowest optical modes by up to 7%, but in 39 whose first cell had forces of over 0.04 eV/Å it moved the entropy by up to 6%, and in 17 of those a low mode by 10 to 58%. ", "For a random 30 early molecules of over 35 atoms, a longer search of the gas's shapes, from another seed, gained at most 0.6 kJ/mol (0.3% of the static energy). "], "spin": {"net_unpaired_electrons": "0", "about": "The lowest that was found in r²SCAN, for the molecule in its starting shape. It's held in both phases, with the crystal's molecules parallel.", "others_in_kJ_per_mol_above_it": {"2": 215}}, "sublimation": [{"change": "Ti(C5H4tBu)2Cl2, crystal → Ti(C5H4tBu)2Cl2, gas", "static_energy_kJ_per_mol": {"rev-vdW-DF2": 146.1, "r²SCAN-D4": 125.9, "r²SCAN+rVV10": 148.3, "PBE0-D4": 124.4, "range": "23.9 kJ/mol, 18% of their mean size"}, "enthalpy_at_298_K_kJ_per_mol_guessed_as_2RT_less": {"rev-vdW-DF2": 141.2, "r²SCAN-D4": 120.9, "r²SCAN+rVV10": 143.3, "PBE0-D4": 119.5, "range": "23.8 kJ/mol, 18% of their mean size"}}], "parts_of_the_first_static_energy_kJ_per_mol": {"parting_the_rigid_molecules_in_rev-vdW-DF2": 150.8, "their_relaxing_in_the_gas_in_rev-vdW-DF2": -4.7, "the_D4_term_of_r²SCAN-D4": 73.9, "the_D4_term_of_PBE0-D4": 118.4}, "in_rev-vdW-DF2": {"mean_bonds_Å": {"measured": {"Ti–Cl": 2.372, "Ti–C": 2.402}, "relaxed_crystal": {"Ti–Cl": 2.368, "Ti–C": 2.41}, "gas": {"Ti–Cl": 2.33, "Ti–C": 2.421}}, "crystal": {"density_g_per_cm3": 1.386, "short_contacts_between_molecules_Å": {"Cl···H": 2.52, "C···H": 2.63, "H···H": 2.18}, "space_group": "P2_1", "hall_symbol": "P 2yb", "cell_Å_and_degrees": [6.543, 12.666, 10.453, 90.0, 92.991, 90.0], "fractional_sites": "Ti 0.1669 0.8857 0.7506; Cl 0.9129 0.9726 0.8648; Cl 0.9217 0.7801 0.6355; C 0.3122 0.1583 0.9067; C 0.0329 0.2239 0.7511; C 0.4002 0.2489 0.7050; C 0.1618 0.5409 0.7323; C 0.5406 0.5550 0.7789; C 0.3832 0.6417 0.5843; C 0.2460 0.1729 0.7646; C 0.3479 0.6141 0.7247; C 0.3913 0.9252 0.5907; C 0.1936 0.9436 0.5337; C 0.4144 0.8650 0.9171; C 0.2318 0.8256 0.9663; C 0.4278 0.0032 0.6879; C 0.1065 0.0300 0.5973; C 0.4725 0.7948 0.8189; C 0.1737 0.7339 0.8962; C 0.2540 0.0701 0.6904; C 0.3257 0.7125 0.8061; H 0.2125 0.1017 0.9533; H 0.3048 0.2346 0.9569; H 0.4719 0.1304 0.9183; H 0.0382 0.3019 0.7978; H 0.9856 0.2359 0.6493; H 0.9170 0.1754 0.7960; H 0.5554 0.2148 0.7075; H 0.4066 0.3232 0.7600; H 0.3523 0.2671 0.6048; H 0.0206 0.5796 0.6947; H 0.1406 0.5158 0.8320; H 0.1860 0.4694 0.6748; H 0.5221 0.5301 0.8785; H 0.6776 0.6054 0.7765; H 0.5665 0.4842 0.7204; H 0.3980 0.5685 0.5286; H 0.5268 0.6861 0.5766; H 0.2558 0.6885 0.5409; H 0.5000 0.8654 0.5633; H 0.1185 0.8972 0.4574; H 0.5008 0.9339 0.9504; H 0.1469 0.8618 0.0413; H 0.5702 0.0117 0.7457; H 0.9523 0.0602 0.5783; H 0.6116 0.8015 0.7667; H 0.0354 0.6881 0.9084"}, "gas": {"Ti(C5H4tBu)2Cl2": {"search": "The learned potential OrbMol-v2 relaxed 24 shaken starts, with any groups turned, and no other isomer tried. DFT relaxed the shape that it has in the crystal's start, and the potential's lowest. They ended within 0.3 kJ/mol.", "ligand_atoms_at_bonding_distance": "Ti has 10 C and 2 Cl", "dipole_D": 4.62, "structure_Å": "Ti -0.160 0.015 0.260; Cl 0.452 0.188 2.502; Cl -2.442 -0.006 0.732; C 3.276 3.458 -0.204; C 3.535 1.224 0.904; C 2.349 3.095 2.090; C -3.078 -3.029 -0.904; C -1.473 -3.623 -2.727; C -2.464 -1.322 -2.644; C 2.594 2.428 0.729; C -1.944 -2.488 -1.786; C -0.175 1.408 -1.627; C -0.913 2.111 -0.644; C 1.457 -1.525 -0.458; C 0.880 -2.108 0.697; C 1.184 1.368 -1.194; C -0.028 2.464 0.399; C 0.460 -1.519 -1.477; C -0.466 -2.419 0.404; C 1.290 2.041 0.050; C -0.730 -2.092 -0.961; H 3.518 3.015 -1.182; H 4.213 3.814 0.254; H 2.622 4.327 -0.374; H 3.091 0.470 1.569; H 3.768 0.753 -0.065; H 4.488 1.558 1.343; H 1.745 4.010 1.980; H 3.313 3.385 2.536; H 1.834 2.416 2.783; H -3.429 -2.271 -0.191; H -2.753 -3.918 -0.341; H -3.926 -3.329 -1.540; H -1.069 -4.469 -2.150; H -0.688 -3.274 -3.416; H -2.322 -3.987 -3.327; H -1.683 -0.943 -3.324; H -2.818 -0.495 -2.012; H -3.303 -1.666 -3.269; H -0.568 1.002 -2.554; H -1.983 2.291 -0.657; H 2.482 -1.177 -0.555; H 1.367 -2.234 1.658; H 2.010 0.931 -1.751; H -0.313 2.951 1.328; H 0.604 -1.170 -2.497; H -1.189 -2.813 1.113"}}}, "run_times": ["r²SCAN single point on a molecule, to choose its spin, in VASP, 2 runs (47 atoms): 66 to 143 s each on 16 vCPUs (AMD EPYC, Intel Xeon).", "rev-vdW-DF2 relaxation of a crystal and its cell in VASP (94 atoms): 2,027 s on 16 vCPUs (AMD EPYC).", "single points on a crystal, up to r²SCAN+rVV10, in VASP (94 atoms): 391 s on 16 vCPUs (AMD EPYC).", "single points on a crystal, up to PBE0, in VASP (94 atoms): 8,039 s on 16 vCPUs (AMD EPYC).", "rev-vdW-DF2 single point on a molecule in its crystal's shape, in VASP (47 atoms): 124 s on 16 vCPUs (AMD EPYC).", "a search of a molecule's shapes, with the learned potential OrbMol-v2 (47 atoms): 220 s on 8 vCPUs (AMD EPYC).", "rev-vdW-DF2 relaxation of a molecule in VASP, 2 runs (47 atoms): 1,143 to 1,328 s each on 16 vCPUs (AMD EPYC, Intel Xeon).", "single points on a molecule, up to r²SCAN+rVV10, in VASP (47 atoms): 595 s on 16 vCPUs (AMD EPYC).", "single points on a molecule, up to PBE0, in VASP (47 atoms): 634 s on 16 vCPUs (AMD EPYC)."]}